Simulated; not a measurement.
{"formula": "Rb3La2UTe6", "space_group": "C2/m", "property": "magnetic ground state among collinear orders", "method": {"name": "r²SCAN+rVV10", "program": "dft", "known_error": "On compounds of Ce, Yb and the actinides in our tests, it told rightly whether a magnet has a net moment or is an antiferromagnet in 29 of 41, and gave moments to 30 of 43 that have no magnetic order. Its competing phases and elements may have used any of our builds. Put on one zero, their energies agreed within 0.13 meV per atom in nine of ten, but about one magnetic run in fifty ended in another state."}, "notes": ["The moments are spins alone, and a site's is that within a sphere whose radius is about 0.4 of its atom's shortest bond.", "The values with spin–orbit coupling rest on a further run, with no atom moved and the spins started along c. All the others leave it out. A small change in an actinide's spin doesn't show that the coupling matters little.", "A partly filled 5f shell has several states in r²SCAN, and a calculation can end in one that is up to 0.1 eV per atom above the lowest, with another gap and another ranking of the magnetic orders.", "The moments on uranium are the spins alone, without the orbital moment, which opposes the spin and is usually as large or larger. The real moments on uranium, and their order, may be quite different, or they may vanish.", "The ground state's two gaps alone don't show whether spin–orbit coupling has inverted the bands.", "With moments on an open 5f shell, the gap in r²SCAN+rVV10 was typically one to two thirds of HSE06's in our tests, both without spin–orbit coupling, which may narrow them.", "With spin–orbit coupling a gap in r²SCAN+rVV10 is usually too narrow, unless the bands are inverted, so it needn't be nearer the real one than the gap without."], "caution": "Some of these results are doubtful; see the notes after them.", "structure": {"cell": {"a": 8.113, "b": 14.053, "c": 8.847, "beta": 107.8}, "sites": [["Rb", "2a", 0, 0, 0], ["Rb", "4g", 0, 0.332, 0], ["La", "4h", 0, 0.1665, 0.5], ["U", "2d", 0, 0.5, 0.5], ["Te", "4i", 0.2406, 0, 0.7097], ["Te", "8j", 0.2344, 0.3353, 0.7091]], "relaxed_in": "r²SCAN+rVV10", "starting_structure": "a calculated one from the Alexandria database"}, "values": {"magnetic_order": "ferromagnetic", "kind_of_order_is_decided_in_this_method": false, "net_moment_μB_per_formula_unit": 3.0, "magnetisation_T": 0.073, "site_moments_μB": {"U": 2.83}, "with_spin_orbit": {"sizes_of_spin_moments_μB": {"U": 2.7}, "net_spin_moment_μB_per_formula_unit": 2.89}, "without_it_on_the_same_k_points": {"sizes_of_spin_moments_μB": {"U": 2.83}, "net_spin_moment_μB_per_formula_unit": 3.0}, "list_of_orders": [{"order": "spins opposed in none of the U–U pairs at 8.11 Å and all at 8.85 Å", "energy_meV_per_magnetic_atom": -23}, {"order": "spins opposed in 2/3 of the U–U pairs at 8.11 Å and all at 8.85 Å", "energy_meV_per_magnetic_atom": -22}, {"order": "spins opposed in 2/3 of the U–U pairs at 8.11 Å and none at 8.85 Å", "energy_meV_per_magnetic_atom": -21}, {"order": "parallel spins", "energy_meV_per_magnetic_atom": 0}]}, "ground_state": {"method": "r²SCAN+rVV10", "program": "dft", "energy_above_hull_meV_per_atom": 0}, "notes_on_the_results": {"notes": ["By their coarse meshes of k-points, the list's energies can be several meV off.", "The magnetic order is undecided, since the lowest states are too close to rank with confidence. One of them has opposed spins and no net moment, and the values are for another.", "This is the lowest state found from seven collinear starts. The list's distances and energies, per U, are from rougher runs with fewer k-points, on the structure relaxed from parallel spins. With the full k-points, and relaxed only where that promised a gain, the best other state lies 0.1 meV per U higher. The gap depends on the order: in r²SCAN+rVV10 and on the same k-points, another state, with opposed spins and no net moment, has a gap that is 0.05 eV wider. The list leaves out further states, from −1.5 up.", "The rougher runs and the final ones disagree by far more than their k-points explain, so they probably reached different fillings of the orbitals. So the differences from parallel spins in the list aren't couplings of the spins, and the order is in doubt.", "A run with spin–orbit coupling can settle in several states, so it was started both afresh and from the saved density of a run without the coupling. The start from the density gives the values with the coupling, since it ended 17 meV per uranium atom below the fresh start, which had a gap of 0.42 eV. These starts can't rule out a still lower state. Each run that read the density was on the DFT code, and its time includes a repeat of the run that saved it."]}}